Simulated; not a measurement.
{"formula": "FeIn(BO3)2", "space_group": "R-3", "property": "surface energy and band edges", "of": {"face": "(1 0 -1 4)", "termination": "O, with O at 0.12 Å and FeInB2O2 at 0.86 Å beneath it as cut"}, "method": {"name": "r²SCAN+U (U = 2.5 eV on Fe) on a slab, with HSE06 for the band edges that are marked so", "program": "dft", "known_error": "Magnets with a gap are untested, and on ten faces of other crystals ionisation energies were on average 0.8 eV too low in r²SCAN and 0.4 eV off in HSE06, and up to 1.7 and 1.1 too low. No slab in those tests had a U."}, "notes": ["The slab was started in the crystal's magnetic order, and no other was tried at the face.", "The band edges are the crystal's own, and leave out the face's states in the gap.", "The moments are sizes, for each element's outermost atoms, however deep those lie. Each is within a sphere whose radius is about 0.4 of its atom's shortest bond, so a change in that bond at the face changes the value by that alone.", "The cut breaks 5.7 Fe–O (2.03 Å) and 5.7 In–O (2.18 Å) bonds per nm², for the two new faces together.", "With a U, the d or f electrons at a face may have several states, and no other was sought.", "The slab is bare and stoichiometric. A learned potential (PET-OMat) chose its cut and starting positions, from which r²SCAN+U relaxed it, with its middle held. A reconstruction may have been missed.", "The remaining notes are on the crystal's structure and ground state.", "In our tests on oxides, the gap in r²SCAN with a U missed measured ones by 0.5 eV on average, and was about as often too wide as too narrow.", "r²SCAN+U can choose the wrong magnetic order, or give one to a crystal that really has none."], "values": {"surface_energy_J_per_m2": 0.88, "ionisation_energy_eV": 7.6, "electron_affinity_eV": 4.98, "ionisation_energy_hse06_eV": 8.41, "electron_affinity_hse06_eV": 4.69, "gap_at_face_eV": 2.06, "filled_surface_states_above_valence_top_eV": 0.56, "tensile_surface_stress_averaged_over_directions_N_per_m": 2.0, "outer_atoms_move_out_from_slab_middle_A": {"O": -0.02}, "moment_within_spheres_of_topmost_atoms_μB": {"Fe": 3.9}, "their_moment_within_spheres_in_the_crystal_μB": {"Fe": 4.08}}, "structure": {"cell": {"a": 4.74, "c": 15.019}, "sites": [["Fe", "3a", 0, 0, 0], ["In", "3b", 0, 0, 0.5], ["B", "6c", 0, 0, 0.2541], ["O", "18f", 0.0162, 0.2981, 0.7468]], "relaxed_in": "r²SCAN+U (U = 2.5 eV on Fe)", "starting_structure": "a calculated one, made by putting other elements into a structure from the Materials Project or the Crystallography Open Database and relaxing it with the learned potential PET-OMat", "slab": {"atoms": 60, "thickness_A": 16.6, "surface_cell": {"a": 4.74, "b": 7.42, "gamma": 90.0}}}, "ground_state": {"method": "r²SCAN+U", "program": "dft", "energy_above_hull_meV_per_atom": 3, "magnetic_order": "antiferromagnetic"}, "run_times": {"this_property": ["The learned potential PET-OMat, first guess at the structure, which DFT may not use (20 atoms): 9 s on 4 vCPUs (Intel Xeon).", "The learned potential PET-OMat, screening and relaxations of candidate slabs, 4 runs: from 1.9 min (at most 96 atoms, 1 face) to 11 min (at most 200 atoms, 5 faces) on 16 vCPUs, summing to 18 min.", "r²SCAN+U relaxation in a fixed cell (40 atoms, 12 k-points, spin-polarised, cell with vacuum, 5 steps): 5 s on one H100 GPU.", "r²SCAN+U relaxation in a fixed cell, 7 runs (spin-polarised, cell with vacuum): from 21 s (40 atoms, 12 k-points, 5 steps) to 2.3 min (100 atoms, 6 k-points, 5 steps) on 16 vCPUs, summing to 9.1 min.", "r²SCAN+U single point, 3 runs (spin-polarised): from 15 s (20 atoms, 80 k-points) to 74 s (40 atoms, 15 k-points, cell with vacuum) on 4 vCPUs, summing to 2.0 min.", "r²SCAN+U single point, 12 runs (spin-polarised): from 9 s (20 atoms, 63 k-points) to 2.5 min (100 atoms, 9 k-points, cell with vacuum) on 16 vCPUs, summing to 8.6 min.", "r²SCAN+U single point with band energies, 5 runs (spin-polarised): from 8 s (20 atoms, 48 k-points, bands at 1 k-point) to 7.2 min (100 atoms, 9 k-points, bands at 20 k-points, cell with vacuum) on 16 vCPUs, summing to 15 min.", "HSE06 single point with band energies (20 atoms, 48 k-points, bands at 1 k-point, spin-polarised): 44 s on 16 vCPUs (Intel Xeon).", "HSE06 single point, 4 runs (spin-polarised, cell with vacuum): from 48 s (40 atoms, 6 k-points) to 2.2 min (40 atoms, 9 k-points) on 16 vCPUs, summing to 6.0 min.", "Together these used 16 vCPU-hours and 5 s of an H100.", "These runs were for 4 cuts of its faces together."]}}